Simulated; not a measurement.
{"formula": "Cu3SnBr2F6", "space_group": "C2/m", "property": "magnetic ground state among collinear orders", "method": {"name": "r²SCAN", "program": "dft", "known_error": "On oxides and halides that come out as metals without a U in our tests, it told rightly whether a magnet has a net moment or is an antiferromagnet in 25 of 44, and gave moments to 32 of 38 that have no magnetic order. Its competing phases and elements may have used any of our builds. Put on one zero, their energies agreed within 0.13 meV per atom in nine of ten, but about one magnetic run in fifty ended in another state."}, "notes": ["The moments are spins alone, and a site's is that within a sphere whose radius is about 0.4 of its atom's shortest bond.", "A label such as Cu1 counts that element's sites, in the structure's order.", "The values with spin–orbit coupling rest on a further run, with no atom moved and the spins started along c. All the others leave it out.", "r²SCAN binds monovalent Cu in halides too weakly against divalent Cu and the metal, by 0.3 to 0.5 eV for each Cu atom in our tests against measurement. So it makes the real CuCl, CuBr and CuI unstable, and halides with less Cu too stable.", "Without a U, r²SCAN can turn an insulating oxide or halide with moments into a metal.", "r²SCAN can give a metal moments that are too large, or that the real one lacks, and can choose the wrong order."], "caution": "Some of these results are doubtful; see the notes after them.", "values": {"magnetic_order": "ferromagnetic", "kind_of_order_is_decided_in_this_method": false, "net_moment_μB_per_formula_unit": 1.0, "magnetisation_T": 0.052, "site_moments_μB": {"Cu1": 0.59, "Cu2": 0.13}, "spin_polarisation_at_fermi_level_percent": -100, "whole_band_gap_of_the_insulating_spin_eV": 2.08, "with_spin_orbit": {"sizes_of_spin_moments_μB": {"Cu": {"from": 0.13, "to": 0.59}}, "net_spin_moment_μB_per_formula_unit": 0.99}, "without_it_on_the_same_k_points": {"sizes_of_spin_moments_μB": {"Cu": {"from": 0.13, "to": 0.59}}, "net_spin_moment_μB_per_formula_unit": 1.0}, "list_of_orders": [{"order": "parallel spins", "energy_meV_per_magnetic_atom": 0}, {"order": "spins opposed in none of the Cu1–Cu1 pairs at 5.22 Å, none at 5.59 Å and all at 8.32 Å", "energy_meV_per_magnetic_atom": 1.3}, {"order": "parallel spins with other moments on Cu", "energy_meV_per_magnetic_atom": 1.8}, {"order": "spins opposed in half of the Cu1–Cu1 pairs at 5.22 Å, none at 5.59 Å and all at 8.32 Å", "energy_meV_per_magnetic_atom": 4.8}, {"order": "spins opposed in all of the Cu1–Cu1 pairs at 5.22 Å, none at 5.59 Å and all at 8.32 Å", "energy_meV_per_magnetic_atom": 10.1}]}, "structure": {"cell": {"a": 15.668, "b": 5.59, "c": 5.224, "beta": 99.36}, "sites": [["Cu", "2a", 0, 0, 0], ["Cu", "4f", 0.25, 0.25, 0.5], ["Sn", "2d", 0, 0.5, 0.5], ["Br", "4i", 0.1893, 0, 0.1744], ["F", "4i", 0.3811, 0, 0.5653], ["F", "8j", 0.0314, 0.2464, 0.7675]], "relaxed_in": "r²SCAN", "starting_structure": "a calculated one from the Alexandria database"}, "ground_state": {"method": "r²SCAN", "program": "dft", "energy_above_hull_meV_per_atom": 57}, "notes_on_the_results": {"notes": ["By their coarse meshes of k-points, the list's energies can be several meV off.", "The polarisation is averaged over about 0.1 eV, and is negative since it favours the minority spin.", "The crystal's relaxation moved far from the starting structure.", "The magnetic order is undecided, since the lowest states are too close to rank with confidence. One of them has opposed spins and no net moment, and the values are for another.", "This is the lowest state found from 16 collinear starts. The list's distances and energies, per magnetic atom, are from rougher runs with fewer k-points, on the structure relaxed from parallel spins. With the full k-points, and relaxed only where that promised a gain, the best other state lies 1.6 meV per magnetic atom higher. The list leaves out further states, from +18.5 up. The atoms that count as magnetic here are 1/3 of the Cu.", "The ground state's Fermi level lies about 0.3 eV below a gap of about 1.6 eV, with 1 hole between them for every 12 atoms. It is a half-metal, with its gap in the majority spin."]}}